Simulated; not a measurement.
{"formula": "CaBi2SnO6", "space_group": "R3", "property": "spontaneous polarisation and its reversal", "method": {"name": "r²SCAN, by the Berry phase along a path from a relaxed non-polar structure, at 0 K", "program": "The DFT code, with our own scripts for that structure, the path, the branch and the barrier", "known_error": "In our tests on 22 ferroelectric phases, the polarisation at 0 K was typically 28% from the one measured at finite temperature and usually too high, by half or more in all five with barriers under 5 meV per atom. At worst it was 6.6 times the measured one in SrBi₂Ta₂O₉ and 3.5 times in Sn₂P₂S₆, or 1.9 and 2.3 times other published values, which we took up only after seeing those misses. No measurement tests the barrier or the field."}, "notes": ["The polarisation is the change from the reference, a non-polar structure halfway to the reversed crystal, on the one branch that the Berry phase follows over 7 points of a path from there to the crystal, which are interpolated and not relaxed. It is the charge that this route carries, and one that moves other atoms, or turns whole molecules, can give another size or the opposite sign.", "The reference was relaxed with its symmetry held, and is given with its own axes, origin and order of sites.", "The shifts of the crystal's sites run from the reference to the crystal, and are measured from the mean of the O atoms.", "The ideal field comes from the path's steepest slope of the energy against the polarisation, with the whole crystal turning over at once. Real crystals switch at far lower fields, by moving the walls between domains, if they don't break down first.", "Of three far references that were found, DFT was given only the two that a learned potential, PET-OMat, chose after relaxing each itself. No value here is the potential's.", "References were sought only in the crystal's primitive cell. An antipolar order that needs a larger cell wasn't tried, and could lie far lower, even below the crystal.", "Where a cation has a lone pair, as Pb, Bi and Sn can, r²SCAN can greatly overstate the polar distortion, as it did in PbTiO₃ and Sn₂P₂S₆.", "The values leave out spin–orbit coupling.", "The remaining notes are on the crystal's structure and ground state.", "With spin–orbit coupling a gap in r²SCAN is usually too narrow, so it needn't be nearer the real one than the gap without."], "caution": "Some of these results are doubtful; see the notes after them.", "values": {"spontaneous_polarisation_μC_per_cm2": 102, "switching_barrier_upper_bound_meV_per_atom": 157, "polar_well_depth_upper_bound_meV_per_atom": 2.7, "ideal_switching_field_upper_bound_MV_per_cm": 61.6, "its_components_along_the_axes_μC_per_cm2": {"c": -102}, "quanta_between_branches_μC_per_cm2": {"c": 160}, "shifts_along_the_polarisation_Å": {"Ca": 0.39, "Bi1": 1.41, "Bi2": 0.34, "Sn": 0.27, "O1": -0.22, "O2": 0.22}, "reference_band_gap_eV": 3.34, "reference_energy_above_the_crystal_meV_per_atom": 2.7, "reference_structure": {"space_group": "R-3", "cell": {"a": 6.045, "c": 14.235}, "sites": [["Ca", "3a", 0, 0, 0], ["Bi", "6c", 0, 0, 0.2862], ["Sn", "3b", 0, 0, 0.5], ["O", "18f", 0.0418, 0.2779, 0.5956]]}}, "structure": {"cell": {"a": 5.89, "c": 14.804}, "sites": [["Ca", "3a", 0, 0, 0], ["Bi", "3a", 0, 0, 0.2175], ["Bi", "3a", 0, 0, 0.717], ["Sn", "3a", 0, 0, 0.5082], ["O", "9b", 0.0111, 0.4187, 0.7793], ["O", "9b", 0.033, 0.7551, 0.6069]], "relaxed_in": "r²SCAN", "starting_structure": "a calculated one from the Alexandria database"}, "ground_state": {"method": "r²SCAN", "program": "dft", "energy_above_hull_meV_per_atom": 39, "magnetic_order": "none"}, "notes_on_the_results": {"notes": ["The path has a hump, 43% of the way from the crystal to the reference. It may be far smaller or absent on a better path, and another route could be easier. Without the hump, the barrier would be the reference's own height.", "The path has a gap at every point that was calculated.", "Another reference, in space group R32, lies 293 meV per atom above the crystal. Its unrelaxed path's barrier is 293 meV per atom. By that route the polarisation would be 58.4 μC/cm² along +c, since other atoms end in other places, and so more or less charge is carried across the crystal.", "The search went on to far references, which take a large shear, or a shift of over 1.2 Å for some atom or 0.56 Å as a root mean square. Their paths' values are printed only for comparison, since a real crystal may well not switch by so long a route.", "A far one, in space group R-3m, lies 112 meV per atom above the crystal. Its unrelaxed path's barrier is 353 meV per atom, and it carries 102 μC/cm².", "A far one, in space group C2/m, lies 268 meV per atom above the crystal. Its unrelaxed path's barrier is 474 meV per atom, and it carries 58.4 μC/cm².", "The remaining notes are on the crystal's structure and ground state.", "Without spin–orbit coupling, a wide gap in r²SCAN of an oxide of Bi is typically within about 10% of the measured edge of absorption."]}, "run_times": {"this_property": ["r²SCAN relaxation, 3 runs (10 atoms, 4×4×4 k-mesh): from 14 s (10 steps) to 23 s (12 steps) on 4 vCPUs (Intel Xeon), summing to 52 s.", "r²SCAN relaxation, 3 runs (10 atoms): from 10 s (4×4×4 k-mesh, 4 steps) to 21 s (294 k-points, 2 steps) on 16 vCPUs (Intel Xeon), summing to 44 s.", "r²SCAN single point, 3 runs (10 atoms): from 10 s (6×6×6 k-mesh) to 22 s (7×7×7 k-mesh) on 4 vCPUs, summing to 47 s.", "r²SCAN single point with band energies, 9 runs (10 atoms, 4×4×4 k-mesh): from 6 s (bands at 11 k-points) to 30 s (bands at 74 k-points) on 4 vCPUs, summing to 2.2 min.", "r²SCAN single point with band energies (10 atoms, 4×4×4 k-mesh, bands at 247 k-points): 10 s on 16 vCPUs (Intel Xeon).", "r²SCAN single point with Berry-phase polarisation, 24 runs (10 atoms): from 5 s (5×5×5 k-mesh) to 55 s (8×8×8 k-mesh) on 4 vCPUs, summing to 7.3 min.", "r²SCAN single point with Berry-phase polarisation, 9 runs (10 atoms, 6×6×6 k-mesh): 8 to 23 s each on 16 vCPUs, summing to 2.2 min.", "The learned potential PET-OMat, screening of polarisation-switching paths (10 atoms, 3 paths): 19 s on 4 vCPUs (AMD EPYC).", "Together these used 95 vCPU-minutes."]}}